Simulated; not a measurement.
{"formula": "Sr3CaTe4", "space_group": "Cmmm", "property": "refractive index and optical absorption", "method": {"name": "r²SCAN with spin–orbit coupling, by independent particles, with the shift that would give HSE06's gap without the coupling, and without excitons, local fields or phonons", "program": "dft", "known_error": "In our tests it missed 15 measured gaps of compounds of Tl, Pb or Bi by 0.4 eV on average, mostly too low, and eight refractive indices were 4% too high."}, "notes": ["Each transition is smeared by 0.1 eV, which limits how well an onset is placed.", "The onsets share the error of HSE06's gap. In our tests on 150 semiconductors to which it gave 1 to 4 eV, HSE06 missed the measured gap by 0.3 eV on average, and was up to about 1 eV too narrow in ionic ones.", "The remaining notes are on the crystal's structure and ground state.", "The gap in r²SCAN+rVV10 is typically 20 to 30% too narrow, by our tests.", "With spin–orbit coupling a gap in r²SCAN+rVV10 is usually too narrow, so it needn't be nearer the real one than the gap without."], "structure": {"cell": {"a": 9.32, "b": 13.178, "c": 4.659}, "sites": [["Sr", "2a", 0, 0, 0], ["Sr", "4f", 0.25, 0.25, 0.5], ["Ca", "2b", 0.5, 0, 0], ["Te", "4h", 0.2584, 0, 0.5], ["Te", "4i", 0, 0.2543, 0]], "relaxed_in": "r²SCAN+rVV10", "starting_structure": "a calculated one from the Alexandria database"}, "values": {"refractive_index_at_long_wavelengths": 2.36, "electronic_permittivity": 5.55, "refractive_index_at_589_nm": 2.54, "birefringence_at_long_wavelengths": 0.001, "birefringence_at_589_nm": 0.001, "abbe_number": null, "onset_of_direct_absorption_at_1_per_μm_eV": 2.95, "onset_above_band_gap_eV": 0.83, "onset_of_direct_absorption_at_10_per_μm_eV": 3.31, "direct_absorption_at_589_nm_per_μm": 0, "efficiency_of_an_ideal_solar_cell_0.5_μm_thick_by_direct_absorption_percent": 3.8}, "ground_state": {"method": "r²SCAN+rVV10", "program": "dft", "energy_above_hull_meV_per_atom": 8, "magnetic_order": "none"}, "notes_on_the_results": {"notes": ["Every transition is moved up by 0.33 eV, which without the coupling would make the least direct gap 2.40 eV, as in HSE06. The coupling narrows r²SCAN's least direct gap by 0.27 eV, to 1.80 eV, which the shift makes 2.13 eV. It narrows r²SCAN's band gap by 0.27 eV, and the same change turns the 2.39 eV in HSE06 into 2.12 eV.", "Direct absorption that is under 1 per μm, but can still matter in a thick piece, begins at the least direct gap of 2.13 eV.", "The polarisations' onsets lie close together: their spread, from where one reaches 1 per μm to where all do, is 0.01 eV.", "Up to 9 eV, the mean ε₂, smoothed, has a peak of 8.7 at 5.7 eV.", "The mean index rises by 0.1719 from 656 to 486 nm, for an Abbe number of 9.0, which doesn't count, since the crystal absorbs at or near those wavelengths.", "Sunlight (AM1.5G) offers 12.1 mA/cm² above the band gap of 2.12 eV, of which a film 500 nm thick on a mirror, with no reflection at its front, absorbs 2.3. With only the radiative loss of a perfect absorber with that gap, a film's efficiency would be 3.8%.", "Without the coupling, by the same functional and shift, absorption would reach 1 per μm at 3.15 eV, which is 0.76 eV above its band gap of 2.39 eV; the index at 589 nm would be 2.52; a film's efficiency would be 2.5%."]}, "run_times": {"this_property": ["r²SCAN single point, 2 runs (8 atoms): 9 s (32 k-points) and 17 s (128 k-points) on 4 vCPUs (AMD EPYC).", "r²SCAN single point with band energies, 2 runs (8 atoms, 32 k-points): 12 s (bands at 22 k-points) and 26 s (bands at 79 k-points) on 4 vCPUs (AMD EPYC).", "HSE06 single point with band energies (8 atoms, 45 k-points, bands at 2 k-points): 16 s on 16 vCPUs (AMD EPYC).", "r²SCAN+SOC single point with band energies (8 atoms, 32 k-points, with a search for the band edges over many further k-points): 30 s on 16 vCPUs (Intel Xeon).", "r²SCAN+SOC single point with independent-particle optics (8 atoms, 96 k-points, 2,592-point k-mesh for the optics, 138 empty bands): 20 min on 32 vCPUs (AMD EPYC).", "r²SCAN single point with independent-particle optics (8 atoms, 96 k-points, 2,592-point k-mesh for the optics, 69 empty bands): 5.0 min on 16 vCPUs (Intel Xeon).", "r²SCAN single point with independent-particle optics (8 atoms, 54 k-points, 69 empty bands): 3.0 min on 4 vCPUs (AMD EPYC).", "Together these used 12 vCPU-hours."]}}